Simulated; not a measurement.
{"formula": "SrCaAgSi3", "space_group": "Fmmm", "property": "orbital make-up of the electronic states", "method": {"name": "r²SCAN, with Löwdin's projections of the states", "program": "our DFT code", "known_error": "In our tests on 61 crystals, our DFT code and VASP agreed within 0.05 eV on a centre and 1 point on a share nine times in ten, but another choice of orbitals often changes a share by 10 to 60% of itself, and typically moves a centre by 0.1 eV, or by 0.3 for an early metal's d and 0.7 for a metal's p."}, "notes": ["Our DFT code projects the states on free atoms' orbitals, made orthogonal by Löwdin's method, and our own script averages over energy, so counts and shares are approximate.", "A shell's centre is the mean energy of the middle 80% of its filled states, over all its element's atoms, and its marks are the means around their 10% and 90% points. Its count includes its share of the bonds, so a formally empty shell has one too.", "Energies are from the Fermi level, and states are counted down to −12 eV, or −17 for Si 3p. A shell may have gaps between its marks, so its centre is a mean and needn't be a level. Weight in a distant band can pull a mark far out, and the centre too.", "Densities of states are of both spins, and are converged to about 5%, except beside narrow peaks and in dips. Those at the Fermi level are averaged over about 0.1 eV, so beside a steep edge they take in its tail.", "The rest of the states lies in shells that aren't named, such as most elements' outer s, or in no orbital, as between the atoms. Most metals' empty p shells aren't projected on, so their neighbours' counts and shares take in part of that weight.", "The empty d shells of Sr and Ca are projected on for the shares, and not for the counts.", "The d shells of Sr and Ca are wide enough to take in part of the neighbours' states, so their weight at the Fermi level can be too high."], "values": {"filled_shells": {"Ag 4d": {"electrons_per_atom": 9.8, "centre_eV": -5.76, "lower_mark_eV": -6.5, "upper_mark_eV": -4.8}, "Si 3p": {"electrons_per_atom": 3.5, "centre_eV": -3.08, "lower_mark_eV": -7.1, "upper_mark_eV": -0.9}}, "states_at_the_fermi_level_per_eV_per_atom": 0.14, "mean_states_per_eV_per_atom_in_ranges_from_the_fermi_level": {"−1.5 to 0 eV": 0.33, "−0.3 to 0 eV": 0.13, "0 to 0.3 eV": 0.19, "0 to 1.5 eV": 0.32}, "shares_at_the_fermi_level_percent": {"Si 3p": 44, "Sr 4d": 27, "Ca 3d": 14, "Ag 4d": 1, "the rest": 14}, "states_at_the_fermi_level_per_eV_per_atom_of_its_element": {"Sr 4d": 0.22, "Ca 3d": 0.11, "Ag 4d": 0.011, "Si 3p": 0.12}}, "structure": {"cell": {"a": 8.377, "b": 8.966, "c": 14.529}, "sites": [["Sr", "8f", 0.25, 0.25, 0.25], ["Ca", "8h", 0, 0.2452, 0], ["Ag", "8i", 0, 0, 0.3353], ["Si", "8i", 0, 0, 0.1603], ["Si", "16n", 0.2438, 0, 0.0798]], "relaxed_in": "r²SCAN", "starting_structure": "a calculated one from the Open Quantum Materials Database"}, "ground_state": {"method": "r²SCAN", "program": "our DFT code", "energy_above_hull_meV_per_atom": 9, "magnetic_order": "none"}, "notes_on_the_results": {"notes": ["Within 1.5 eV of the Fermi level the density of states, per eV and atom and averaged over about 0.1 eV, is highest (0.61) at −1.00 eV. It stays above half of that from −1.23 to −0.53 eV. Within 1.5 eV of the Fermi level it is lowest (0.13) at −0.05 eV."]}, "run_times": {"this_property": ["Our DFT code, r²SCAN single point with density of states, 2 runs (12 atoms, 7×7×7 k-mesh, 12×12×12 k-mesh for the density of states): 26 to 27 s each on 16 vCPUs (AMD EPYC).", "Of these, the runs added for the analysis of the shells (methods run: r²SCAN) used 7.2 vCPU-minutes.", "Of these, the runs added for the analysis of the Fermi level (methods run: r²SCAN) used 6.9 vCPU-minutes.", "A calculation may also rest on runs that weren't added for it."]}}